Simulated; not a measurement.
{"material": "Li2Ca2Ta3O10", "space_group": "I4/mmm (139)", "method": "Plane-wave PAW DFT in our DFT code, on a perfect, fully ordered crystal, which may really be disordered, or stable only at another pressure or temperature. The main method, r²SCAN, relaxed it at 0 K within its space group, and searched its primitive cell for a lower electronic or magnetic state. Its Fermi surface is in r²SCAN, PBEsol, LAK (the meta-GGA of Lebeda, Aschebrock and Kümmel), HSE06 and r²SCAN with spin–orbit coupling, all from that structure and any moments, with no further search. Spin–orbit coupling is left out unless it's named. The interpolated bands were cut into sheets at a row of energies, for a thermal mean at 295 K, and Chambers's formula was summed over the electrons' semiclassical orbits on them, without magnetic breakdown. Except in any section on phonons, the scattering isn't calculated. Every state is assumed to have either the same mean free path λ or the same relaxation time, whose size then cancels from the weak-field Hall coefficient. In r²SCAN with spin–orbit coupling the sheets are the program's coarser ones, since the run with the usual ones failed. The Hall tensors for assumed scattering in r²SCAN, PBEsol, LAK, HSE06 and r²SCAN with spin–orbit coupling, at 295 and 0 K, and any bands' parts of them, come instead from further runs, in which our own code summed the weak-field limit of Chambers's formula over the sheets' triangles, with no orbits. Those sheets were cut at the usual accuracy.", "definitions": "The Hall tensor R is that of E = (R B) × J, and is negative for electrons. Its mean is a third of its trace. The Hall density is 1/|eR|, from that mean, and counts the carriers only for a single round pocket. ρλ is the resistivity times an equal path, and its mean is that of the mean conductivity. The Hall mobility is the size of the mean R over the mean resistivity, so in an anisotropic metal it mixes directions. It's left out where the anisotropy is extreme, or puts it above the mobility for every choice of axes. The ballistic conductance is per area of the named plane. x lies along a, y in the plane of a and b, and z at right angles to both.", "tests": "Our tests, as shares of a Hall tensor's largest component (or of 0.5e-10 m³/C, if that is more), for assumed scattering: in the main method, finer meshes and sheets moved about 4,000 metals' tensors at 0 K by a median 0.3%, about one in 100 by over 10%, and the worst by 56%. Our own sum over the triangles stands in for the orbits where the usual sheets failed, where ρλ differs over tenfold between directions, or where the tensors at 0 and 295 K lie very far apart. In PBEsol, VASP with BoltzTraP2 repeated 131 cells of up to 8 atoms within a median 2.5% for equal paths and 5% for equal times, though a tenth were over about 20% off, and the worst 73%. The finer settings moved the mean transverse magnetoresistance at 100 T nm by a median 0.3% of itself and up to 20%, where it's over 0.001%. HSE06's k-mesh is twice as coarse as the others', and neither it nor the phonons' meshes were tested.", "lab_check": "Our Hall coefficients missed their lab check, which was fixed beforehand for equal paths. In 15 nonmagnetic compounds at room temperature, two of them silicides and none an aluminide, the main method's differed from the measured ones by a median 59%, with one sign wrong, and 5 of 14 elements' signs were wrong too. For equal times the compounds' differed by 57%, with no sign wrong. With the phonons' own scattering they differed by 39%, with no sign wrong, in the 14 that gave a value. Most of the measurements are of films or were read off figures, and three doubtful ones were left out. Other studies of three of our worst misses, which we looked for only afterwards, differ from those used by up to tenfold and lie nearer to ours, so these figures may overstate our errors up to twofold.", "doubts": ["Some of these results are doubtful; see the notes after them."], "with_the_phonons'_scattering": "Its phonons weren't calculated, so its stability is unchecked too.", "Hall_coefficient_at_295_K_for_assumed_scattering_1e-10_m3_C": {"r²SCAN": {"equal_mean_free_paths": {"field along a": -34.7, "field along c": -13.2, "mean": -27.5}, "equal_relaxation_times": {"field along a": -1.81, "field along c": -14.0, "mean": -5.88}}, "PBEsol": {"equal_mean_free_paths": {"field along a": -30.1, "field along c": -13.3, "mean": -24.5}, "equal_relaxation_times": {"field along a": -3.57, "field along c": -14.5, "mean": -7.23}}, "LAK": {"equal_mean_free_paths": {"field along a": -35.4, "field along c": -13.3, "mean": -28.0}, "equal_relaxation_times": {"field along a": -0.267, "field along c": -13.8, "mean": -4.78}}, "HSE06": {"equal_mean_free_paths": {"field along a": -11.8, "field along c": -12.8, "mean": -12.1}, "equal_relaxation_times": {"field along a": 11.9, "field along c": -13.2, "mean": 3.51}}, "r²SCAN with spin–orbit coupling": {"equal_mean_free_paths": {"field along a": -24.1, "field along c": -13.7, "mean": -20.6}, "equal_relaxation_times": {"field along a": -4.55, "field along c": -14.1, "mean": -7.74}}}, "its_mean_for_equal_paths": {"sign": "All 5 methods with a value have it negative, though they share that assumption.", "range_across_methods_1e-10_m3_C": 15.9, "as_percent_of_their_mean_size": 71.0, "equal_times_give_the_opposite_sign_in": ["HSE06"]}, "from_that_mean": {"r²SCAN": {"sign": "as of electrons", "Hall_density_1e22_per_cm3": 0.227, "Hall_density_per_atom": 0.0272}, "PBEsol": {"sign": "as of electrons", "Hall_density_1e22_per_cm3": 0.255, "Hall_density_per_atom": 0.0306}, "LAK": {"sign": "as of electrons", "Hall_density_1e22_per_cm3": 0.223, "Hall_density_per_atom": 0.0267}, "r²SCAN with spin–orbit coupling": {"sign": "as of electrons", "Hall_density_1e22_per_cm3": 0.303, "Hall_density_per_atom": 0.0364}}, "by_band_in_r²SCAN_for_equal_paths": {"about": "The bands near the Fermi level, upwards in energy, but for those with next to no part. Two that a screw axis sticks together on a face of the zone count as one.", "bands": [{"percent_of_the_conductivity": 35.1, "part_of_the_mean_Hall_coefficient_1e-10_m3_C": -1.45}, {"percent_of_the_conductivity": 31.6, "part_of_the_mean_Hall_coefficient_1e-10_m3_C": -1.32}, {"percent_of_the_conductivity": 26.7, "part_of_the_mean_Hall_coefficient_1e-10_m3_C": -1.3}, {"percent_of_the_conductivity": 4.2, "part_of_the_mean_Hall_coefficient_1e-10_m3_C": -15.1}, {"percent_of_the_conductivity": 2.5, "part_of_the_mean_Hall_coefficient_1e-10_m3_C": -8.41}]}, "magnetoresistance": {"about": "The rise of the resistivity in a field, in % and to no finer than 0.001, for equal paths. It depends only on the field times the path. A mean is over fields and currents along x, y and z. These values have no lab check.", "transverse_mean": {"r²SCAN": {"100 T nm": 0.73, "1000 T nm": 44.0}, "PBEsol": {"100 T nm": 0.62, "1000 T nm": 39.0}, "LAK": {"100 T nm": 0.77, "1000 T nm": 45.0}, "HSE06": {"100 T nm": 0.8, "1000 T nm": 43.0}, "r²SCAN with spin–orbit coupling": {"100 T nm": 0.59, "1000 T nm": 40.0}}, "longitudinal_mean": {"r²SCAN": {"100 T nm": 0.052, "1000 T nm": 0.45}, "PBEsol": {"100 T nm": 0.047, "1000 T nm": 0.51}, "LAK": {"100 T nm": 0.056, "1000 T nm": 0.44}, "HSE06": {"100 T nm": 0.025, "1000 T nm": 0.38}, "r²SCAN with spin–orbit coupling": {"100 T nm": 0.004, "1000 T nm": 0.063}}, "in_r²SCAN_at_100_T_nm": {"field along x": {"current along x": 0.015, "current along y": 0.03, "current along z": 2.0}, "field along y": {"current along x": 0.03, "current along y": 0.015, "current along z": 2.0}, "field along z": {"current along x": 0.15, "current along y": 0.15, "current along z": 0.13}}}, "Fermi_surface": {"r²SCAN": {"rho_lambda_1e-16_ohm_m2": {"along a": 29.4, "along c": 1170.0, "mean": 43.5}, "mean_speed_1e5_m_s": 5.73, "ballistic_conductance_1e15_S_m2": {"(001)": 0.0139, "(100)": 0.219, "(110)": 0.216, "(101)": 0.216, "(111)": 0.215}}, "PBEsol": {"rho_lambda_1e-16_ohm_m2": {"along a": 28.7, "along c": 625.0, "mean": 42.1}, "mean_speed_1e5_m_s": 5.33, "ballistic_conductance_1e15_S_m2": {"(001)": 0.0202, "(100)": 0.225, "(110)": 0.221, "(101)": 0.223, "(111)": 0.22}}, "LAK": {"rho_lambda_1e-16_ohm_m2": {"along a": 29.6, "along c": 1550.0, "mean": 44.0}, "mean_speed_1e5_m_s": 5.74, "ballistic_conductance_1e15_S_m2": {"(001)": 0.0127, "(100)": 0.217, "(110)": 0.214, "(101)": 0.214, "(111)": 0.213}}, "HSE06": {"rho_lambda_1e-16_ohm_m2": {"along a": 30.8, "along c": 25500.0, "mean": 46.2}, "mean_speed_1e5_m_s": 7.76, "ballistic_conductance_1e15_S_m2": {"(001)": 0.00525, "(100)": 0.205, "(110)": 0.208, "(101)": 0.203, "(111)": 0.207}}, "r²SCAN with spin–orbit coupling": {"rho_lambda_1e-16_ohm_m2": {"along a": 28.6, "along c": 1460.0, "mean": 42.5}, "mean_speed_1e5_m_s": 5.41, "ballistic_conductance_1e15_S_m2": {"(001)": 0.0131, "(100)": 0.224, "(110)": 0.223, "(101)": 0.221, "(111)": 0.221}}}, "at_0_K": {"Hall_coefficient_1e-10_m3_C": {"r²SCAN": {"equal_mean_free_paths": {"field along a": -60.0, "field along c": -13.7, "mean": -44.6}, "equal_relaxation_times": {"field along a": 0.058, "field along c": -14.0, "mean": -4.63}}, "PBEsol": {"equal_mean_free_paths": {"field along a": -34.5, "field along c": -13.7, "mean": -27.5}, "equal_relaxation_times": {"field along a": -3.07, "field along c": -14.6, "mean": -6.91}}, "LAK": {"equal_mean_free_paths": {"field along a": -95.6, "field along c": -13.6, "mean": -68.3}, "equal_relaxation_times": {"field along a": 4.96, "field along c": -13.8, "mean": -1.29}}, "HSE06": {"equal_mean_free_paths": {"field along a": -6.1, "field along c": -12.8, "mean": -8.33}, "equal_relaxation_times": {"field along a": 12.1, "field along c": -13.2, "mean": 3.66}}, "r²SCAN with spin–orbit coupling": {"equal_mean_free_paths": {"field along a": -16.0, "field along c": -14.0, "mean": -15.3}, "equal_relaxation_times": {"field along a": -5.04, "field along c": -14.1, "mean": -8.07}}}, "largest_change_of_a_component_with_finer_meshes_and_sheets_in_r²SCAN": {"equal_mean_free_paths": {"1e-10_m3_C": 0.62, "percent_of_the_largest_component": 1.0}, "equal_relaxation_times": {"1e-10_m3_C": 0.08, "percent_of_the_largest_component": 0.6}}}, "copper_calculated_likewise": {"Hall_coefficient_at_295_K_1e-10_m3_C": {"with_the_phonons'_scattering": {"r²SCAN": -0.399, "PBEsol": -0.389, "RPBE": -0.477}, "equal_mean_free_paths": {"r²SCAN": -0.357, "PBEsol": -0.358, "LAK": -0.35, "HSE06": -0.375}, "equal_relaxation_times": {"r²SCAN": -0.452, "PBEsol": -0.453, "LAK": -0.444, "HSE06": -0.472}}, "transverse_magnetoresistance_at_100_T_nm_percent": {"r²SCAN": 0.027, "PBEsol": 0.027, "LAK": 0.027, "HSE06": 0.028}}, "structure_in_r²SCAN": {"conventional_cell": {"lengths_A": [3.9505, 3.9505, 26.1511], "angles_deg": [90.0, 90.0, 90.0]}, "primitive_vectors_A": [[-1.9752, 1.9752, 13.0755], [1.9752, -1.9752, 13.0755], [1.9752, 1.9752, -13.0755]], "fractional_sites": [["Li", 0.75, 0.25, 0.5], ["Li", 0.25, 0.75, 0.5], ["Ca", 0.4152, 0.4152, 0.0], ["Ca", 0.5848, 0.5848, 0.0], ["Ta", 0.0, 0.0, 0.0], ["Ta", 0.1554, 0.1554, 0.0], ["Ta", 0.8446, 0.8446, 0.0], ["O", 0.5, 0.0, 0.5], ["O", 0.0, 0.5, 0.5], ["O", 0.075, 0.075, 0.0], ["O", 0.925, 0.925, 0.0], ["O", 0.2272, 0.2272, 0.0], ["O", 0.7728, 0.7728, 0.0], ["O", 0.6448, 0.1448, 0.5], ["O", 0.1448, 0.6448, 0.5], ["O", 0.3552, 0.8552, 0.5], ["O", 0.8552, 0.3552, 0.5]]}, "notes_on_the_results": {"doubts": ["In HSE06 the program warned of a possible lower state, with a gap or unpaired spins, though true metals can get that warning too. None was searched for.", "In r²SCAN its ρλ differs 40-fold between directions, so a polycrystal's Hall coefficient can lie far from this mean.", "In r²SCAN, PBEsol, LAK, HSE06 and r²SCAN with spin–orbit coupling it conducts so poorly in some direction that the Hall components with the current or the Hall voltage along it, and so their mean, may be numerically unsure."]}, "run_times": ["relaxation of the crystal in our DFT code, with no result as it ran out of memory: 1,323 s on 32 vCPUs (Intel Xeon).", "r²SCAN relaxation of the crystal, with a search for lower electronic states, in our DFT code (17 atoms): 328 s on one H100.", "r²SCAN Fermi sheets at 295 K, with their orbits in a magnetic field, in our DFT code (17 atoms): 367 s on 16 vCPUs (Intel Xeon).", "r²SCAN Fermi sheets at 0 K, with their orbits in a magnetic field, in our DFT code, 2 runs (17 atoms): 248 to 785 s each on 16 vCPUs (Intel Xeon).", "PBEsol Fermi sheets at 295 K, with their orbits in a magnetic field, in our DFT code (17 atoms): 132 s on 16 vCPUs (AMD EPYC).", "PBEsol Fermi sheets at 0 K, with their orbits in a magnetic field, in our DFT code (17 atoms): 238 s on 16 vCPUs (Intel Xeon).", "LAK Fermi sheets at 295 K, with their orbits in a magnetic field, in our DFT code (17 atoms): 207 s on 16 vCPUs (Intel Xeon).", "LAK Fermi sheets at 0 K, with their orbits in a magnetic field, in our DFT code (17 atoms): 298 s on 16 vCPUs (Intel Xeon).", "HSE06 Fermi sheets at 295 K, with their orbits in a magnetic field, in our DFT code (17 atoms): 5,460 s on 16 vCPUs (AMD EPYC 9755).", "HSE06 Fermi sheets at 0 K, with their orbits in a magnetic field, in our DFT code (17 atoms): 5,592 s on 16 vCPUs (AMD EPYC 9755).", "r²SCAN with spin–orbit coupling Fermi sheets at 295 K, with their orbits in a magnetic field, in our DFT code, in which at least one calculation stopped for want of memory, 2 runs: 761 to 988 s each on 16 vCPUs (Intel Xeon).", "r²SCAN with spin–orbit coupling Fermi sheets at 295 K, with their orbits in a magnetic field, in our DFT code (17 atoms): 130 s on 32 vCPUs (AMD EPYC).", "r²SCAN with spin–orbit coupling Fermi sheets at 0 K, with their orbits in a magnetic field, in our DFT code, in which at least one calculation stopped for want of memory: 511 s on 16 vCPUs (Intel Xeon).", "r²SCAN with spin–orbit coupling Fermi sheets at 0 K, with their orbits in a magnetic field, in our DFT code (17 atoms): 486 s on 32 vCPUs (AMD EPYC).", "r²SCAN Fermi sheets at 295 K, for the sum over their triangles, in our DFT code (17 atoms): 324 s on 16 vCPUs (AMD EPYC).", "PBEsol Fermi sheets at 295 K, for the sum over their triangles, in our DFT code (17 atoms): 307 s on 16 vCPUs (Intel Xeon).", "LAK Fermi sheets at 295 K, for the sum over their triangles, in our DFT code (17 atoms): 426 s on 16 vCPUs (Intel Xeon).", "HSE06 Fermi sheets at 295 K, for the sum over their triangles, in our DFT code (17 atoms): 5,393 s on 16 vCPUs (AMD EPYC).", "r²SCAN with spin–orbit coupling Fermi sheets at 295 K, for the sum over their triangles, in our DFT code, in which at least one calculation stopped for want of memory: 452 s on 16 vCPUs (Intel Xeon).", "r²SCAN with spin–orbit coupling Fermi sheets at 295 K, for the sum over their triangles, in our DFT code, in which at least one calculation stopped for want of memory: 197 s on 32 vCPUs (AMD EPYC).", "r²SCAN with spin–orbit coupling Fermi sheets at 295 K, for the sum over their triangles, in our DFT code (17 atoms): 531 s on 32 vCPUs (AMD EPYC).", "r²SCAN Fermi sheets at 0 K, for the sum over their triangles, in our DFT code (17 atoms): 519 s on 16 vCPUs (AMD EPYC)."]}